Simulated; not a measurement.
{"formula": "La6RuRhPt2", "space_group": "R3", "property": "optical response and colour of a metal", "method": {"name": "r²SCAN", "program": "dft", "known_error": "In our tests on 21 metals, its reflectance near 633 nm missed the measured one by 4 percentage points in the median, but by 19 to 28 in copper, TiN and AuAl₂, and in an earlier test by 38 in VN."}, "notes": ["The spectrum is that of independent particles, without local fields or spin–orbit coupling. The free electrons' damping isn't calculated, but taken as 0.1 eV. The transitions between bands are smeared by 0.1 eV, and their lifetimes, which would smooth peaks and dips, are left out.", "A reflectance is a flat surface's at normal incidence, and the colour is that of its mirror reflection in daylight. They and ε are means over polarisations. The film is free-standing and has that mean ε, and the sunlight is AM1.5G. The sphere is far smaller than the wavelength, and a value for a range is a mean over photon energy.", "r²SCAN misplaces the f levels of La, so the transitions from or to them are unreliable.", "The lowest plasmon is taken as the first energy at which ε₁ rises through zero with an ε₂ under 2, or under 5 if that zero is sharp. The strongest peak of energy loss can lie far higher. Over 8 eV ε₁ often grazes zero, so the plasmon can be many eV wide, and another zero could have counted. Its energy hasn't been tested against measurement."], "structure": {"cell": {"a": 7.253, "c": 20.04}, "sites": [["La", "9b", -0.0046, 0.3204, 0], ["La", "9b", 0.01, 0.6756, 0.1648], ["Ru", "3a", 0, 0, 0.0822], ["Rh", "3a", 0, 0, 0.5846], ["Pt", "3a", 0, 0, 0.2504], ["Pt", "3a", 0, 0, 0.75]], "relaxed_in": "r²SCAN", "starting_structure": "a calculated one from the Alexandria database"}, "values": {"unscreened_plasma_energy_of_free_electrons_eV": 2.26, "polarisation_of_plasmon_and_onset": "none, as they are those of the mean ε", "lowest_plasmon_eV": 10.62, "interband_onset_eV": null, "reflectance_percent": {"450 nm": 49, "550 nm": 48, "633 nm": 50, "650 nm": 51}, "permittivity_at_633_nm": {"ε1": -0.04, "ε2": 17}, "interband_ε2": {"0.5 eV": 50, "0.75 eV": 38, "1 eV": 33, "1.25 eV": 30, "1.5 eV": 24, "2 eV": 16, "3 eV": 13, "5 eV": 7.5}, "plasmonic_quality_−ε1/ε2_at_633_nm": 0.0, "colour_CIELAB": {"L*": 75, "a*": 1, "b*": 0, "C*": 1}, "sunlight_absorbed_by_an_opaque_piece_percent": 46, "daylight_through_a_10_nm_film_percent": 28, "width_of_hyperbolic_range_eV": 0.0, "absorption_of_a_small_sphere_in_water_um2_per_um3": {"400 to 700 nm": 16, "700 to 1350 nm": 5.6}, "mean_interband_ε2_from_800_to_2500_nm": 34}, "ground_state": {"method": "r²SCAN", "program": "dft", "energy_above_hull_meV_per_atom": 56, "magnetic_order": "none"}, "notes_on_the_results": {"notes": ["The mean ε₁ first rises through zero at 0.53 eV, but with an ε₂ of 51 that is too damped to count as a plasmon. The lowest zero that is sharp, or has little loss, is the plasmon at 10.62 eV.", "The mean ε₂ of the transitions between bands is already over 1 at 0.3 eV, the lowest energy that is looked at, so no onset is given. A clear window, in which it stays under 1 just above the plasmon, is looked for only where the plasmon lies under 5 eV.", "At 633 nm, by axis, ε is 0.48 + 15i across c and −1.1 + 20i along c. Depending on the polarisation, it reflects 48% across c and 55% along c, a contrast of 6 points by the unrounded values.", "The absorption of a small sphere of it in water has no strong, clear peak between 0.5 and 5 eV, but rises to 72 μm² per μm³ by 5 eV. The sphere's plasmon needs ε₁ near −3.5 and a small ε₂.", "From 2.20 eV to 3.01 eV, ε₁ is negative for one polarisation and positive for another, and that is the widest of several such stretches. But to count as hyperbolic it has to be larger in size than ε₂ in both, and no such range is 0.05 eV wide. Within that stretch it comes nearest at 2.68 eV, where ε is 2.2 + 13i across c and −4.6 + 16i along c."]}, "run_times": {"this_property": ["r²SCAN single point with independent-particle optics (10 atoms, 6×6×6 k-mesh, 243 bands, k·p interpolation between the k-points): 4.9 min on 4 vCPUs (AMD EPYC)."]}}